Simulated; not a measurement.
{"formula": "ScMg2Co9", "space_group": "R-3m", "property": "magnetocrystalline anisotropy and orbital moments", "method": {"name": "r²SCAN with spin–orbit coupling, by second variation with a local stand-in for r²SCAN's exchange–correlation kernel in the spins' response", "program": "dft", "known_error": "On 20 ferromagnetic metals in our tests, given their measured structures and orders, it had the measured easy direction for 15 and the anisotropy constant within a factor of two for 10, but another order can reverse its sign."}, "notes": ["Orbital moments are means over a site's atoms, within atomic spheres, in second variation, and positive where parallel to the atom's spin.", "The anisotropy field is 2K/M, the magnetic hardness is √(K/μ₀M²), and the bound on the energy product is for a coercivity as large as that field.", "The finest k-mesh has 2,048 points, with 94 empty bands and a smearing of 0.1 eV.", "The anisotropy is for 0 K, and includes the dipolar energy. We haven't tested the orbital moments against measurements.", "An element's sites are numbered as they come in the structure.", "The remaining notes are on the crystal's structure and ground state.", "r²SCAN puts the magnetic metals Cr, Fe and Co too low in energy beside many of their compounds, so one that has been made can seem unstable, most of all where that element is among its competing phases.", "r²SCAN can give a metal moments that are too large, or that the real one lacks, and can choose the wrong order."], "caution": "Some of these results are doubtful; see the notes after them.", "values": {"anisotropy_constant_MJ_per_m3": 3.3, "anisotropy_energy_meV_per_magnetic_atom": 0.36, "easy_axis": "c", "direction_is_clear_of_the_k_point_error": true, "anisotropy_field_T": 7.8, "magnetic_hardness_parameter": 1.92, "bound_on_the_energy_product_kJ_per_m3": 223, "spin_magnetisation_T": 1.06, "orbital_moments_μB": {"spins along c": {"Sc": -0.032, "Co1": 0.07, "Co2": 0.126, "Co3": 0.088}, "spins along a": {"Sc": -0.014, "Co1": 0.064, "Co2": 0.072, "Co3": 0.079}}}, "structure": {"cell": {"a": 4.82, "c": 23.376}, "sites": [["Sc", "3a", 0, 0, 0], ["Mg", "6c", 0, 0, 0.1442], ["Co", "3b", 0, 0, 0.5], ["Co", "6c", 0, 0, 0.3341], ["Co", "18h", 0.1652, 0.8348, 0.2498]], "relaxed_in": "r²SCAN", "starting_structure": "a calculated one from the Alexandria database"}, "ground_state": {"method": "r²SCAN", "program": "dft", "energy_above_hull_meV_per_atom": 37, "magnetic_order": "ferromagnetic"}, "notes_on_the_results": {"notes": ["Spin–orbit coupling is added to the collinear state by second variation. In r²SCAN the spin moments within atomic spheres are Sc −0.38, Mg −0.11, Co1 1.81, Co2 1.86, Co3 1.83 μB. The magnetic atoms are taken to be those of Co1, Co2 and Co3.", "The easy axis is c. Spins at right angles to it, along a, cost 0.359 meV per magnetic atom more, so K = 3.30 MJ/m³, to within about 0.08 from the k-points and their smearing.", "In meV per magnetic atom, the energy along a less that along c is made of +0.347 from spin–orbit coupling in second variation and +0.012 from the dipolar fields of every atom's moment (without a sample's shape). Half the change in each element's spin–orbit energy is Sc +0.005, Mg +0.000, Co +0.335. That splits what two elements cause together equally between them, and would add up to the first part if second order were exact.", "The DFT code's own check of how the spins respond is poor here, so second variation may be far off a self-consistent result."]}, "run_times": {"this_property": ["r²SCAN single point with force-theorem magnetic anisotropy, 2 runs (12 atoms, 256 k-points, spin-polarised): 47 s and 64 s (2,048-point k-mesh for the non-self-consistent bands) on 16 vCPUs.", "pymatgen, Ewald sums of magnetic dipoles: 2 s on 4 vCPUs (AMD EPYC).", "Together these used 30 vCPU-minutes."]}}